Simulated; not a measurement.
{"formula": "BS2F3", "space_group": "C2/c", "property": "Seebeck coefficient against doping and temperature", "of": {"carriers": "holes"}, "method": {"name": "Boltzmann equation at a constant relaxation time, on HSE06's bands with spin–orbit coupling, as our own script fitted them to its levels and r²SCAN's", "program": "The DFT code and BoltzTraP2 26.3.1", "known_error": "In our only tests with gaps over 1 eV in r²SCAN, on three oxides and TiCoSb, whose gaps reach 2.2 eV, it fell short of all 14 measured coefficients, typically by a third."}, "notes": ["BoltzTraP2 interpolated the bands from 428 k-points that symmetry leaves distinct, and misses further points near the edges by about 1 meV.", "Each mass is that of one parabolic band with as many holes and the same conductivity or Seebeck coefficient.", "While one sign of carrier conducts, the coefficient depends on how the relaxation time changes with energy, and not on its length. The second set of values has scattering in proportion to the density of states, which in doped crystals missed measurements by more, nearly always falling short, and sometimes had the wrong sign.", "Doping only moves the Fermi level in the static crystal's bands, which is crude at 10²¹ per cm³. Phonon drag and polarons are left out, and whether the crystal can be so doped or so heated isn't calculated.", "The remaining notes are on the crystal's structure and ground state.", "The gap of a halide in r²SCAN+rVV10 is typically 25 to 35% too narrow, by our tests."], "caution": "Some of these results are doubtful; see the notes after them.", "values": {"net_doping_per_cm3": [1e+18, 1e+19, 1e+20, 1e+21], "seebeck_coefficient_microvolt_per_K": {"300 K": [678, 480, 285, 103], "600 K": [751, 553, 355, 162], "900 K": [787, 589, 391, 194]}, "seebeck_coefficient_with_scattering_by_density_of_states_microvolt_per_K": {"300 K": [628, 431, 244, 91], "600 K": [728, 530, 334, 151], "900 K": [781, 583, 386, 197]}, "seebeck_coefficient_by_axis_microvolt_per_K": {"best conducting": {"300 K": [682, 484, 288, 104], "600 K": [753, 555, 357, 163], "900 K": [789, 590, 392, 195]}, "second": {"300 K": [618, 419, 223, 44], "600 K": [690, 492, 295, 112], "900 K": [727, 529, 331, 136]}, "third": {"300 K": [617, 418, 223, 57], "600 K": [704, 506, 310, 136], "900 K": [745, 547, 349, 157]}}, "conductivity_over_relaxation_time_1e18_per_ohm_m_s": {"300 K": [0.02, 0.2, 2.0, 19], "600 K": [0.019, 0.19, 1.9, 18], "900 K": [0.018, 0.18, 1.8, 18]}, "conductivity_over_relaxation_time_by_axis_1e18_per_ohm_m_s": {"best conducting": {"300 K": [0.058, 0.58, 5.8, 56], "600 K": [0.056, 0.56, 5.6, 54], "900 K": [0.054, 0.54, 5.3, 52]}, "second": {"300 K": [0.0017, 0.017, 0.16, 0.77], "600 K": [0.00097, 0.0096, 0.093, 0.66], "900 K": [0.0007, 0.0069, 0.068, 0.55]}, "third": {"300 K": [0.0012, 0.012, 0.11, 0.56], "600 K": [0.00073, 0.0073, 0.07, 0.54], "900 K": [0.00057, 0.0057, 0.056, 0.48]}}, "fermi_level_below_the_valence_band_top_eV": {"300 K": [-0.14, -0.08, -0.01, 0.08], "600 K": [-0.33, -0.21, -0.09, 0.06], "900 K": [-0.54, -0.36, -0.18, 0.03]}, "conductivity_mass_in_electron_masses": {"300 K": [1.4, 1.4, 1.4, 1.5], "600 K": [1.5, 1.5, 1.5, 1.5], "900 K": [1.5, 1.5, 1.5, 1.6]}, "seebeck_mass_in_electron_masses": {"300 K": [4.2, 4.2, 4.2, 3.7], "600 K": [3.7, 3.7, 3.7, 3.4], "900 K": [3.2, 3.2, 3.2, 3.0]}, "highest_power_factor_over_relaxation_time_1e10_W_per_m_K2_s": {"300 K": 24, "600 K": 49, "900 K": 67}, "doping_at_that_power_factor_per_cm3": {"300 K": 5e+20, "600 K": 1e+21, "900 K": 1e+21}, "seebeck_coefficient_at_that_power_factor_microvolt_per_K": {"300 K": 161, "600 K": 165, "900 K": 194}, "gap_of_these_bands_eV": 3.36}, "structure": {"cell": {"a": 8.245, "b": 9.477, "c": 5.752, "beta": 104.52}, "sites": [["B", "4e", 0, 0.0995, 0.25], ["S", "8f", 0.0636, 0.4195, 0.9196], ["F", "4e", 0, 0.9595, 0.25], ["F", "8f", 0.1411, 0.1671, 0.332]], "relaxed_in": "r²SCAN+rVV10", "starting_structure": "a calculated one from the Alexandria database"}, "ground_state": {"method": "r²SCAN+rVV10", "program": "dft", "energy_above_hull_meV_per_atom": 57, "magnetic_order": "none"}, "notes_on_the_results": {"notes": ["The bands are r²SCAN's, corrected by a fit to HSE06's own levels at 56 k-points. Near the edges the fit misses a point that is left out of it by about 2 meV, on average.", "The bands have a gap of 3.36 eV, against a gap of 2.56 eV in r²SCAN with spin–orbit coupling.", "Within 0.3 eV of their top, the valence bands have maxima at the zone-boundary point k = (0, 1, 0) (one valley) and at Γ (one valley, 0.13 eV lower). Here k is in the reciprocal axes of the conventional cell. Valleys with a barrier of under 15 meV between them count as one.", "The values without an axis are for grains of all orientations side by side. In so low a symmetry the axes are the conductivity's principal ones, which are found anew at each doping and temperature. It can conduct under 5% as well along the second and along the third as it does at best, so the coefficient there is of little use.", "The highest power factor is sought among the dopings of 10¹⁷ to 10²¹ per cm³ that give the coefficient the carriers' own sign, and leave the Fermi level within 0.5 eV of the gap. At 900 K it is still rising at one of those limits.", "The remaining notes are on the crystal's structure and ground state.", "The crystal's relaxation moved far from the starting structure."]}, "run_times": {"this_property": ["r²SCAN single point, 2 runs (12 atoms): 6 s (40 k-points) and 13 s (200 k-points) on 4 vCPUs (AMD EPYC).", "r²SCAN single point with band energies (12 atoms, 40 k-points, bands at 91 k-points): 6 s on 16 vCPUs (AMD EPYC).", "r²SCAN single point with band energies (12 atoms, 40 k-points, bands at 5 k-points): 6 s on 4 vCPUs (AMD EPYC).", "r²SCAN+SOC single point with band energies, 6 runs (12 atoms, 40 k-points): from 4 s (bands at 11 k-points) to 34 s (bands at 168 k-points) on 16 vCPUs, summing to 84 s.", "Gaussian-process model of a hybrid's correction to the bands, 3 runs: 1 s each on 4 vCPUs (AMD EPYC), summing to 3 s.", "HSE06+SOC single point with band energies, 2 runs (12 atoms, 24 k-points, light settings): 90 s (bands at 20 k-points) and 2.5 min (bands at 25 k-points) on 16 vCPUs (Intel Xeon).", "BoltzTraP2, band interpolation and Boltzmann transport (12 atoms, 5 bands, 428 irreducible k-points): 4 s on 4 vCPUs (AMD EPYC).", "BoltzTraP2, band interpolation and search for valleys (12 atoms, 5 bands, 428 irreducible k-points): 2 s on 4 vCPUs (AMD EPYC).", "Together these used 89 vCPU-minutes."]}}